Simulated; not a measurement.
{"material": "amorphous LaYO₃ on monolayer WS₂", "family": "amorphous insulators on monolayer channels", "design": {"channel": "WS2", "host": "Y", "guest": "La", "share": 0.5, "nitrogen": 0}, "what": "one cell of amorphous LaYO₃", "formula": "La19Y19O57", "method": "Quenched from the melt with the learned potential PET-MAD, which also gave the vibrations, and relaxed with its cell in r²SCAN (our DFT code). The gap with vibrations is from one snapshot, so its difference from the gap at rest is noisy. A gap is at Γ. It passes over one filled level for every 20 anions, and up to as many empty ones that are spread over fewer than ten atoms. The optical permittivity is from r²SCAN in VASP.", "check_against_measurements": {"summary": "This method failed its check, against 20 barriers for holes by photoemission on MoS₂ and WS₂ of one or more layers. A change of insulator was 1.31 eV off (root mean square), where 0.5 was allowed and predicting no change gives 1.28. The values were 1.0 eV off, and the worst, one each of TiO₂ and ZnO, 2.5 eV. Three changes of channel on silica were 0.95 eV off, against 0.57. Six conduction edges by internal photoemission were from 0.4 eV too low to 1.4 eV too high. These figures are from before hydrogen was tethered to the anions in the melt. The channel's gap, which the barrier for electrons subtracts, is unchecked, as are the density, the permittivity and the bonds.", "properties": {}}, "caveats": ["By our own rule, a cell is partly crystallised if its cations' strongest Bragg peak is over half a perfect crystal's. Glassy ones have 0.15 to 0.4 of it, and some lie between.", "The hybrid's gaps of these glasses can miss those of real films by about 2 eV either way. Silica's is 9.9 eV against a measured 8.9 (Afanas'ev and Stesmans, 2000)."], "quench_ps": 13.8, "partly_crystallised": false, "density_g_cm3": 5.418, "optical_permittivity_zz": 3.919, "gap_ev": {"r2scan": 3.682, "hse06": 4.678, "dielectric_dependent_pbe0": 5.456, "dielectric_dependent_pbe0_with_vibrations": 5.29}, "cations": {"La": {"anions_around": 6.105, "median_bond_angstrom": 2.445}, "Y": {"anions_around": 6.0, "median_bond_angstrom": 2.29}}, "largest_force_left_ev_angstrom": 0.049, "structure_from_learned_potential": {"lattice_angstrom": [[11.723, 0.0, 0.0], [0.0, 11.723, 0.0], [0.0, 0.0, 11.723]], "sites_fractional": [["La", 0.1089, 0.2238, 0.104], ["O", 0.6166, 0.0934, 0.6409], ["La", 0.2951, 0.8796, 0.5108], ["La", 0.152, 0.4112, 0.8299], ["O", 0.8325, 0.4814, 0.2273], ["La", 0.6531, 0.2802, 0.592], ["La", 0.4346, 0.6333, 0.3705], ["O", 0.2656, 0.5741, 0.9129], ["O", 0.5272, 0.82, 0.1129], ["Y", 0.6756, 0.0908, 0.8187], ["O", 0.0588, 0.2225, 0.5947], ["O", 0.2725, 0.0965, 0.068], ["O", 0.2363, 0.3183, 0.9815], ["Y", 0.1263, 0.7271, 0.8246], ["O", 0.6662, 0.6365, 0.3837], ["La", 0.0808, 0.8366, 0.259], ["O", 0.2745, 0.821, 0.9024], ["La", 0.6778, 0.8173, 0.2636], ["O", 0.8194, 0.872, 0.9718], ["O", 0.7338, 0.0036, 0.1948], ["O", 0.2593, 0.0463, 0.8332], ["Y", 0.869, 0.8486, 0.796], ["O", 0.9696, 0.6304, 0.8967], ["Y", 0.8402, 0.3108, 0.278], ["La", 0.6496, 0.6014, 0.5908], ["Y", 0.9215, 0.5501, 0.0651], ["O", 0.7773, 0.7564, 0.6257], ["Y", 0.3717, 0.392, 0.6198], ["O", 0.4919, 0.3119, 0.9946], ["O", 0.0482, 0.8914, 0.853], ["O", 0.0317, 0.6063, 0.2155], ["Y", 0.8757, 0.2962, 0.9113], ["O", 0.9042, 0.1687, 0.1924], ["O", 0.4739, 0.4985, 0.2281], ["La", 0.3798, 0.966, 0.2163], ["O", 0.765, 0.4298, 0.9987], ["O", 0.4376, 0.8275, 0.3578], ["O", 0.9001, 0.9846, 0.6788], ["Y", 0.882, 0.5675, 0.7394], ["Y", 0.6184, 0.4321, 0.8737], ["O", 0.2544, 0.3568, 0.2233], ["O", 0.2994, 0.2911, 0.7553], ["La", 0.3913, 0.6428, 0.7371], ["O", 0.7174, 0.2817, 0.7859], ["O", 0.2343, 0.9868, 0.3437], ["La", 0.3616, 0.4444, 0.0593], ["O", 0.4509, 0.5813, 0.5551], ["O", 0.2452, 0.7469, 0.669], ["Y", 0.6529, 0.5003, 0.1512], ["O", 0.1776, 0.0146, 0.5798], ["O", 0.0456, 0.9753, 0.1245], ["O", 0.1225, 0.784, 0.4512], ["La", 0.4198, 0.9288, 0.8021], ["O", 0.7067, 0.5925, 0.8016], ["O", 0.8867, 0.7863, 0.3298], ["O", 0.8045, 0.2392, 0.4516], ["O", 0.9809, 0.0058, 0.3974], ["La", 0.0777, 0.0798, 0.7373], ["O", 0.0118, 0.1531, 0.9357], ["Y", 0.1419, 0.626, 0.5511], ["O", 0.5146, 0.079, 0.9097], ["O", 0.4735, 0.3024, 0.4934], ["O", 0.4817, 0.1319, 0.2399], ["O", 0.2305, 0.509, 0.6731], ["Y", 0.8794, 0.0235, 0.0616], ["Y", 0.815, 0.0651, 0.3543], ["O", 0.7295, 0.9301, 0.439], ["La", 0.1231, 0.1308, 0.4313], ["Y", 0.9457, 0.3552, 0.5423], ["O", 0.2519, 0.5559, 0.4085], ["La", 0.6615, 0.7461, 0.9581], ["O", 0.0063, 0.3875, 0.0236], ["La", 0.4491, 0.3082, 0.3053], ["La", 0.3725, 0.7191, 0.035], ["O", 0.4837, 0.7555, 0.8711], ["O", 0.768, 0.1474, 0.9723], ["La", 0.6114, 0.1638, 0.0973], ["O", 0.0045, 0.7002, 0.675], ["O", 0.7856, 0.4641, 0.581], ["O", 0.5363, 0.5531, 0.0012], ["O", 0.5277, 0.4345, 0.7085], ["O", 0.6769, 0.9062, 0.7908], ["O", 0.0008, 0.5279, 0.4671], ["Y", 0.1739, 0.957, 0.9887], ["O", 0.4737, 0.8406, 0.6291], ["O", 0.6501, 0.3154, 0.2268], ["O", 0.7441, 0.6667, 0.1276], ["Y", 0.3533, 0.1901, 0.9102], ["Y", 0.6464, 0.9095, 0.6043], ["La", 0.936, 0.8537, 0.5237], ["O", 0.9582, 0.3971, 0.7531], ["Y", 0.1247, 0.47, 0.3083], ["O", 0.2444, 0.8343, 0.133], ["O", 0.0214, 0.3195, 0.3599], ["Y", 0.8673, 0.6088, 0.3514]]}, "structure_after_r2scan": {"lattice_angstrom": [[10.882, -0.113, -0.249], [-0.113, 12.106, -0.205], [-0.249, -0.205, 12.202]], "sites_fractional": [["La", 0.1388, 0.2127, 0.1288], ["O", 0.6306, 0.1254, 0.6232], ["La", 0.2562, 0.8784, 0.516], ["La", 0.1733, 0.4253, 0.8512], ["O", 0.8523, 0.4811, 0.2302], ["La", 0.6334, 0.3128, 0.6078], ["La", 0.4525, 0.641, 0.3967], ["O", 0.3114, 0.5443, 0.9465], ["O", 0.5601, 0.7648, 0.1143], ["Y", 0.6705, 0.1154, 0.8064], ["O", 0.1066, 0.2697, 0.5508], ["O", 0.3052, 0.0917, 0.0725], ["O", 0.2325, 0.3106, 0.9938], ["Y", 0.1123, 0.7178, 0.8082], ["O", 0.7035, 0.6443, 0.3559], ["La", 0.1101, 0.8159, 0.237], ["O", 0.2611, 0.8106, 0.9035], ["La", 0.6999, 0.8236, 0.2466], ["O", 0.787, 0.8827, 0.9603], ["O", 0.6968, 0.0069, 0.1792], ["O", 0.2326, 0.0394, 0.8266], ["Y", 0.8429, 0.906, 0.7943], ["O", 0.0273, 0.5749, 0.9055], ["Y", 0.8479, 0.306, 0.2229], ["La", 0.7485, 0.6379, 0.5959], ["Y", 0.9459, 0.5286, 0.0675], ["O", 0.7936, 0.8322, 0.619], ["Y", 0.2955, 0.3505, 0.6078], ["O", 0.4926, 0.3015, 0.9664], ["O", 0.0277, 0.8666, 0.8411], ["O", 0.0786, 0.6013, 0.2149], ["Y", 0.8946, 0.2596, 0.9261], ["O", 0.9098, 0.1307, 0.2323], ["O", 0.4778, 0.5134, 0.2535], ["La", 0.3862, 0.9717, 0.2431], ["O", 0.8119, 0.4444, 0.9462], ["O", 0.3825, 0.8145, 0.3618], ["O", 0.8745, 0.082, 0.7821], ["Y", 0.8828, 0.4911, 0.7811], ["Y", 0.6124, 0.42, 0.8811], ["O", 0.2817, 0.3428, 0.2362], ["O", 0.2571, 0.2617, 0.7543], ["La", 0.4292, 0.6095, 0.725], ["O", 0.7146, 0.2945, 0.7919], ["O", 0.2055, 0.9912, 0.3319], ["La", 0.3921, 0.4263, 0.0771], ["O", 0.539, 0.6479, 0.5721], ["O", 0.2463, 0.7366, 0.6637], ["Y", 0.6631, 0.5311, 0.1852], ["O", 0.1049, 0.0067, 0.5619], ["O", 0.028, 0.9163, 0.106], ["O", 0.083, 0.757, 0.4536], ["La", 0.4184, 0.9128, 0.8026], ["O", 0.7069, 0.5909, 0.7816], ["O", 0.9043, 0.8158, 0.3072], ["O", 0.7599, 0.2843, 0.4002], ["O", 0.8943, 0.0833, 0.4611], ["La", 0.0805, 0.1315, 0.715], ["O", 0.023, 0.1192, 0.9892], ["Y", 0.1291, 0.6132, 0.5596], ["O", 0.5011, 0.0768, 0.8979], ["O", 0.4458, 0.3135, 0.5021], ["O", 0.5205, 0.135, 0.2815], ["O", 0.2322, 0.5035, 0.6837], ["Y", 0.8686, 0.018, 0.0755], ["Y", 0.7347, 0.0987, 0.3448], ["O", 0.6898, 0.9375, 0.4128], ["La", 0.0751, 0.1327, 0.3998], ["Y", 0.93, 0.3571, 0.4912], ["O", 0.2717, 0.5345, 0.4453], ["La", 0.69, 0.7112, 0.959], ["O", 0.9797, 0.3432, 0.0839], ["La", 0.4847, 0.3173, 0.3239], ["La", 0.3773, 0.7138, 0.0273], ["O", 0.495, 0.7373, 0.8674], ["O", 0.7515, 0.1528, 0.9912], ["La", 0.5735, 0.1502, 0.082], ["O", 0.9766, 0.6289, 0.6805], ["O", 0.8068, 0.4433, 0.6043], ["O", 0.5691, 0.5374, 0.0212], ["O", 0.4895, 0.4223, 0.7226], ["O", 0.6393, 0.939, 0.7601], ["O", 0.9996, 0.5177, 0.4413], ["Y", 0.1593, 0.9522, 0.9777], ["O", 0.4281, 0.9275, 0.6148], ["O", 0.6396, 0.333, 0.1789], ["O", 0.8052, 0.6571, 0.122], ["Y", 0.3364, 0.1807, 0.9027], ["Y", 0.6174, 0.9503, 0.5829], ["La", 0.921, 0.8973, 0.4889], ["O", 0.9902, 0.3316, 0.7907], ["Y", 0.1506, 0.4607, 0.3152], ["O", 0.2733, 0.8545, 0.1256], ["O", 0.0277, 0.3158, 0.3301], ["Y", 0.9084, 0.6298, 0.3242]]}, "run_times": ["r²SCAN and HSE06 on the channel in our DFT code, 2 runs (3 to 12 atoms): 22 to 28 s each on 16 vCPUs (AMD EPYC, Intel Xeon).", "melt, quench and vibrations of the glass with PET-MAD, 6 runs (95 atoms): 1,310 to 1,797 s each on 4 vCPUs (AMD EPYC).", "r²SCAN relaxation of the glass in our DFT code, 6 runs (95 atoms): 314 to 618 s each on 16 vCPUs (AMD EPYC, Intel Xeon).", "levels of the glass in our DFT code, once with HSE06 and twice with dielectric-dependent PBE0, 6 runs (95 atoms): 247 to 301 s each on 16 vCPUs (AMD EPYC).", "melt and quench of the film with PET-MAD, 16 runs (117 atoms): 1,186 to 2,096 s each on 4 vCPUs (AMD EPYC).", "relaxation of the sheet on the film with PET-MAD and D3, 16 runs (153 atoms): 379 to 645 s each on 4 vCPUs (AMD EPYC).", "r²SCAN+rVV10 relaxation of the stack in our DFT code, 16 runs (153 atoms): 76 to 275 s each on 16 vCPUs (AMD EPYC, Intel Xeon)."]}